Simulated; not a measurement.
{"formula": "NbWMn4", "space_group": "P-3m1", "property": "electric field gradients and quadrupole couplings", "method": {"name": "r²SCAN", "program": "dft", "known_error": "In our tests on 74 crystals, none a known magnet or with a U, 83 quadrupole couplings lay typically 10% from the measured ones, but small ones can be far off, and in four salts with nearly degenerate d orbitals Fe's Mössbauer splittings were mostly 1.6 to 3 times too large."}, "notes": ["The gradients are for atoms at rest. Vzz is the tensor's principal value of largest size. A coupling is the size of eQVzz/h, for the isotope's tabulated quadrupole moment Q (Stone, IAEA, INDC(NDS)-0833, 2021). A site's number counts its element's sites in the structure's order.", "Spin–orbit coupling is left out, which can move the gradients at and beside W. In our tests it moved some heavy elements' by next to nothing, and Bi's in Bi₂Se₃ by over half.", "We haven't compared a gradient at W with measurement, so the known error doesn't cover it.", "The remaining notes are on the crystal's structure and ground state.", "A non-collinear magnetic order, of which none was calculated, may be lower.", "r²SCAN can give a metal moments that are too large, or that the real one lacks, and can choose the wrong order."], "caution": "Some of these results are doubtful; see the notes after them.", "values": {"sites": {"Nb": {"Vzz_1e21_V_per_m2": 4.27, "asymmetry": 0.94, "Vzz_axis": "at right angles to c", "isotope": "93Nb", "quadrupole_coupling_size_MHz": 33.0, "highest_NQR_line_MHz": 5.09}, "W": {"Vzz_1e21_V_per_m2": 10.1, "asymmetry": 0.59}, "Mn1": {"Vzz_1e21_V_per_m2": -3.34, "asymmetry": 0.35, "isotope": "55Mn", "quadrupole_coupling_size_MHz": 26.6, "highest_NQR_line_MHz": 7.8}, "Mn2": {"Vzz_1e21_V_per_m2": -2.9, "asymmetry": 0.24, "isotope": "55Mn", "quadrupole_coupling_size_MHz": 23.1, "highest_NQR_line_MHz": 6.86}, "Mn3": {"Vzz_1e21_V_per_m2": -1.29, "asymmetry": 0.99, "isotope": "55Mn", "quadrupole_coupling_size_MHz": 10.3, "highest_NQR_line_MHz": 2.72}}}, "structure": {"cell": {"a": 4.949, "c": 7.916}, "sites": [["Nb", "2d", "1/3", "2/3", 0.0758], ["W", "2d", "1/3", "2/3", 0.4359], ["Mn", "1a", 0, 0, 0], ["Mn", "1b", 0, 0, 0.5], ["Mn", "6i", 0.1726, 0.8274, 0.7461]], "relaxed_in": "r²SCAN", "starting_structure": "a guess, made by putting other elements into another crystal's structure, and relaxing or resizing it with learned potentials"}, "ground_state": {"method": "r²SCAN", "program": "dft", "energy_above_hull_meV_per_atom": 58, "magnetic_order": "antiferromagnetic"}, "notes_on_the_results": {"notes": ["By Löwdin's projections, Nb's d orbitals hold 4.50 electrons, and dxy + dx²−y² − (dxz + dyz)/2 − dz² is +0.09, with z along the axis of Vzz. These counts move charge from anions to cations, so they compare only between sites with like neighbours, and to about 0.03 electron. A positive imbalance makes Vzz more positive, but uneven p orbitals, which aren't counted, often outweigh it.", "At W, Mn1, Mn2 and Mn3, a coarser mesh of k-points may change the gradient by up to a quarter, or by 0.04 × 10²¹ V/m² where it is small.", "The gradients are those of the magnetic state, whose order, uneven filling of the orbitals or slight distortion can give a site a gradient or an asymmetry that the structure's symmetry forbids. Where it makes a site's atoms differ, the largest is given. Vzz runs from −1.29 to −1.09 at Mn3. An NQR line leaves out the hyperfine field of that order, which would split it.", "Where the asymmetry is near 1, Vzz's sign and axis say little.", "The remaining notes are on the crystal's structure and ground state.", "In its magnetic order, a distortion strains the crystal by up to 0.9% and shifts atoms by up to 0.07 Å, which is averaged out in the structure that is given."]}, "run_times": {"this_property": ["r²SCAN single point with electric field gradients, 2 runs (24 atoms, spin-polarised): 90 s (280 k-points) and 3.7 min (560 k-points) on 16 vCPUs (AMD EPYC).", "r²SCAN single point (24 atoms, 280 k-points, spin-polarised): 2.5 min on 16 vCPUs (AMD EPYC).", "Together these used 2.0 vCPU-hours."]}}